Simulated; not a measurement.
{"property": "formation energy and charge levels of a defect in a 2D semiconductor or insulator", "host": "monolayer HfS₂ (1T)", "formula": "HfS2", "defect": "Zr on a site of Hf", "symbol": "Zr_Hf", "series": ["Atoms on a site of Hf, in monolayer HfS₂, with what is put in changing", "Monolayers with Zr on the site of a cation, with the host changing"], "method": "Plane-wave PAW DFT in our DFT code, on a free-standing monolayer that repeats only in its plane, with no symmetry and no vibrations. r²SCAN+rVV10 made 57 rough relaxations in a cell of 36 sites at one k-point, from different sites, remade bonds, random moves and net spins, and from the lowest neutral shapes among 120 relaxations in the learned potential PET-MAD and in another. r²SCAN+rVV10 relaxed the lowest few at each charge in the main cell of 108 sites at Γ, and HSE06, which has no dispersion here, relaxed the lowest few of those, and each charge's shape at the next. r²SCAN+rVV10 also tried HSE06's lowest. rev-vdW-DF2 relaxed only r²SCAN+rVV10's lowest, or failing that HSE06's. Each of these three functionals has its own lattice, which is held. Forces were brought under 0.025 eV/Å. The charges from −2 to +2 were tried. The screened hybrid is a single point on HSE06's structure. It is r²SCAN with a share of exact exchange that follows the sheet's calculated screening, from 10% at short range to 100% at long range. Spin–orbit coupling is only in the values that name it, which are single points with any moment along the normal. Each listed charge's lowest state in the main cell was tested by our DFT code's search for lower electronic states. A charged cell is corrected to a lone defect by our own form of the dielectric-slab correction (after Komsa and others, Phys. Rev. X 4, 031044), with r²SCAN+rVV10's static polarisabilities and the far atoms' potentials.", "lab_check_and_known_error": "This kind missed its lab check for levels, sites and ionisation energies, and passed it for the type of doping. The levels were measured by tunnelling in Mo and W dichalcogenides on substrates, while these sheets are free, and are themselves uncertain by 0.1 to 0.35 eV. With spin–orbit shifts added, HSE06's one-electron levels missed 21 measured depths by 0.30 eV on average (14% of the gap, against a mark of 10%), mostly by being shallower, and ordered 87% of clearly different pairs rightly. Its charge transition levels missed 12 by 0.29 eV (15%), the screened hybrid's by 0.27 (14%), and both ordered only 55% rightly. HSE06 had the measured type of doping in 24 of 26 cases, and the site, shape or spin in 10 of 14, some of them measured on thicker crystals, and two hosts' ionisation energies missed by 3% on average. Before doubtful measurements were set aside those were 25 of 29, 10 of 15 and, for three hosts, 6%. No formation energy was checked against a measurement. In r²SCAN+rVV10, and mostly in Mo and W dichalcogenides, a cell about twice as large moved formation energies and levels by 0.02 eV on average (under 1% of the mean energy or gap), though a shallow carrier's can move by 0.2. In that functional VASP repeated 49 formation energies to 0.02 eV on average (0.7% of their mean size), and 99 levels to under 0.01 eV (0.3% of the gap). In 59 cases from across this kind, a search with three times the starts found an HSE06 state that was over 0.1 eV lower (4% of a typical gap) at 10 of 195 charges, by up to 0.85 eV, though at none in a Mo or W dichalcogenide.", "definitions": "A defect counts as named while its guests stay near their sites and no other atom leaves its own by most of a bond. Other defects of the same atoms, such as swaps, weren't searched in full. Charge transition levels are thermodynamic, between the lowest shapes and spins found at each charge, and include the weakly screened energy of charging a sheet in vacuum. Of the band gaps, only the screened hybrid's and G₀W₀'s have that energy too, so a level just beyond another method's edge (a negative depth) can be inside a free sheet's gap. The screened hybrid's depths can be a few tenths of an eV too large, as its gap is mostly wider than G₀W₀'s and lacks spin–orbit coupling. A substrate or a dielectric would narrow the gap, and make donors and acceptors shallower. A carrier spreads over the cell if its mean weight on the outer half of the atoms is over 60% of that on all. A charge that is only such a carrier isn't counted, and a method that doesn't hold a charge has no value for its levels. A defect that is positive at mid-gap acts as a donor, and one that is negative as an acceptor, while a neutral one may still be a deep trap. There two charges are given where a level lies within 0.1 eV, and a neutral defect's spread carrier counts as given up. The screening length is 2π times the in-plane polarisability. One-electron levels are Kohn–Sham eigenvalues above that method's valence band, aligned by the far atoms with no charge correction. They're among the ten bands on either side of the last filled one, less those that spread over the cell. Without spin or spin–orbit coupling each holds two electrons. HSE06's solid reservoirs have r²SCAN+rVV10's cells, which are scaled to its own minimum unless they hold layers, chains or molecules. In a limit that is rich in one of the host's elements, the monolayer sets the other's, and no further compound is considered. A method in which the monolayer is unstable against its elements has no such limits. Heights count from the bent sheet, and nearest atoms are in Å from the defect's middle, with z along the normal. Moments are Hirshfeld's. A small v is a vacancy.", "notes": ["In HSE06 the level to the charge +1 lies well inside the valence band, and isn't listed.", "At the charge -1, HSE06 didn't hold a further electron at the defect.", "At the charge -2, r²SCAN+rVV10 didn't hold a further electron at the defect.", "In the screened hybrid the charge +2 isn't listed as stable, since it's the lowest only at Fermi levels where the perfect sheet itself traps carriers, or within 0.05 eV of those."], "host_values": {"lattice_constants_Å": {"HSE06": [3.649], "r²SCAN+rVV10": [3.633], "rev-vdW-DF2": [3.629]}, "bonds_in_HSE06_Å": {"Hf–S": [2.55]}, "band_gap_eV": {"HSE06": 2.18, "screened hybrid": 3.05, "r²SCAN+rVV10": 1.63, "rev-vdW-DF2": 1.22, "r²SCAN+rVV10 with spin–orbit coupling": 1.56, "G₀W₀ from r²SCAN, on HSE06's structure": 3.04}, "valence_band_from_the_vacuum_eV": {"HSE06": -7.06, "screened hybrid": -7.5, "r²SCAN+rVV10": -6.71, "rev-vdW-DF2": -6.52, "r²SCAN+rVV10 with spin–orbit coupling": -6.64}, "static_screening_length_in_r²SCAN+rVV10_Å": 101.8, "carriers_trapped_by_the_perfect_sheet": {"about": "In the same cells and methods, the sheet with no defect was searched for a pair of holes or of electrons that traps itself, from joined atoms and broken bonds, and in HSE06 for a single carrier, from a few distortions. A positive depth means that they are lower trapped than in the band, and a negative one that the state is metastable. No barrier to trapping was calculated, and none of this was checked against a measurement.", "states": [{"carriers": "two holes", "structure_in_HSE06": "Of the host's atoms, these have drawn together: S–S from 3.65 to 2.09 Å. Of the host's atoms, these have drawn apart: Hf–S from 2.55 to 3.66 Å (×2). The sheet bends by 0.2 Å across the cell.", "transition": "(+2/0)", "above_the_valence_band_eV": {"HSE06": -0.27, "screened hybrid": 0.06, "r²SCAN+rVV10": -0.7}}]}, "formation_energy_eV_per_formula_unit": {"HSE06": -5.32, "r²SCAN+rVV10": -5.21, "rev-vdW-DF2": -4.72}}, "formation_energy_when_neutral_eV": {"from hcp Zr and hcp Hf": {"HSE06": 0.03, "r²SCAN+rVV10": 0.03, "rev-vdW-DF2": 0.02}, "on the two limits": "They are lower bounds, since a guest's own compounds with the host's elements may form first, which can raise them by several eV.", "Hf-rich, with Zr from hcp Zr": {"HSE06": 0.03, "r²SCAN+rVV10": 0.03, "rev-vdW-DF2": 0.02}, "S-rich, with Zr from hcp Zr": {"HSE06": -5.29, "r²SCAN+rVV10": -5.18, "rev-vdW-DF2": -4.69}}, "charge_with_the_Fermi_level_at_mid_gap": {"HSE06": "0", "screened hybrid": "0", "r²SCAN+rVV10": "0", "rev-vdW-DF2": "0"}, "charges_stable_within_the_gap": {"HSE06": [0], "screened hybrid": [0]}, "charge_transition_levels": [{"transition": "(+2/0)", "caution": "Some of these results are doubtful; see the notes after them.", "from_the_vacuum_eV": {"HSE06": -7.33, "screened hybrid": -7.43, "r²SCAN+rVV10": -7.41, "rev-vdW-DF2": -7.3, "r²SCAN+rVV10 with spin–orbit coupling": -7.4}, "above_the_valence_band_eV": {"HSE06": -0.27, "screened hybrid": 0.06, "r²SCAN+rVV10": -0.7, "rev-vdW-DF2": -0.78, "r²SCAN+rVV10 with spin–orbit coupling": -0.76}, "below_the_conduction_band_eV": {"HSE06": 2.45, "screened hybrid": 2.99, "r²SCAN+rVV10": 2.32, "rev-vdW-DF2": 2.0, "r²SCAN+rVV10 with spin–orbit coupling": 2.33}, "notes_on_the_results": {"caution": ["In HSE06 and the screened hybrid the perfect sheet's own level for trapped holes is deeper than this one or within 0.2 eV of it, so in this step the defect holds them little better, if at all. At the charge +2 the carrier is lower when spread over the cell in r²SCAN+rVV10, where a higher state that holds it is counted."]}}], "agreement_of_the_methods": "HSE06, r²SCAN+rVV10 and rev-vdW-DF2 all put the formation energy from the elements within 0.15 eV of zero. HSE06, screened hybrid, r²SCAN+rVV10 and rev-vdW-DF2 agree on its charge at mid-gap. From the vacuum, the 4 functionals' (+2/0) levels span 0.13 eV, or 6% of HSE06's gap.", "states": [{"charge": 2, "method": "HSE06", "net_spin_μB": 0, "structure": "One Zr lies 0.35 Å along the normal from a site of Hf, with 6 S at 2.47 (×2), 2.55, 2.58 and 2.60 (×2) Å and 6 Hf at 3.67 (×2), 3.80 (×2) and 3.90 (×2) Å. Of the host's atoms, these have drawn together: S–S from 3.65 to 2.09 Å. Of the host's atoms, these have drawn apart: Hf–S from 2.55 to 3.65 Å (×2). The sheet bends by 0.2 Å across the cell.", "Bader_charges_e": ["Zr +2.19"], "one_electron_levels_in_the_gap_eV": {"HSE06": [], "r²SCAN+rVV10 with spin–orbit coupling": []}, "charge_correction_eV": 1.89, "nearest_atoms": ["Zr 0.00 0.00 0.52", "S 1.64 0.26 -1.48", "S 0.60 -1.55 -1.48", "S -1.72 1.00 -1.12", "S 0.09 2.19 1.67", "S -1.85 -1.17 1.66", "S 1.97 -1.14 1.67", "Hf -1.83 3.16 0.18", "Hf -3.65 0.00 0.17", "Hf 2.01 -3.20 0.16", "Hf 3.78 -0.14 0.16", "Hf -2.04 -3.31 0.32", "Hf 1.85 3.42 0.33"], "next_states_found": [{"higher_by_eV": {"HSE06": 0.26}, "net_spin_μB": 0, "structure": "One Zr lies 0.31 Å along the normal and 0.06 Å sideways from a site of Hf, with 6 S at 2.43, 2.56 (×2), 2.58 (×2) and 2.87 Å and 6 Hf at 3.63 (×2), 3.73 (×2) and 3.99 (×2) Å. Of the host's atoms, these have drawn together: S–S from 3.56 to 2.18 Å. The sheet bends by 0.2 Å across the cell."}]}, {"charge": 0, "method": "HSE06", "net_spin_μB": 0, "structure": "One Zr lies on a site of Hf, with 6 S at 2.56 (×5) and 2.57 Å and 6 Hf at 3.65 Å.", "Bader_charges_e": ["Zr +2.24"], "one_electron_levels_in_the_gap_eV": {"HSE06": [], "r²SCAN+rVV10 with spin–orbit coupling": []}, "nearest_atoms": ["Zr 0.00 0.00 0.00", "S 0.00 -2.12 -1.43", "S 1.84 1.06 -1.43", "S -1.84 1.07 -1.43", "S 1.83 -1.06 1.44", "S 0.00 2.12 1.44", "S -1.84 -1.06 1.44", "Hf -1.83 3.17 0.01", "Hf 1.83 -3.16 0.01", "Hf 1.82 3.17 0.01", "Hf 3.65 0.00 0.01", "Hf -1.83 -3.16 0.01", "Hf -3.66 0.00 0.00"], "next_states_found": [{"higher_by_eV": {"HSE06": 4.03}, "net_spin_μB": 2, "structure": "One Zr lies 0.31 Å along the normal and 0.06 Å sideways from a site of Hf, with 6 S at 2.48 (×2), 2.56 (×2) and 2.60 (×2) Å and 6 Hf at 3.65 (×2), 3.82 (×2) and 3.90 (×2) Å. Of the host's atoms, these have drawn together: S–S from 3.65 to 2.09 Å. Of the host's atoms, these have drawn apart: Hf–S from 2.55 to 3.66 Å (×2). The sheet bends by 0.2 Å across the cell."}]}], "run_times": ["r²SCAN+rVV10 single point in our DFT code (36 atoms): 14 s on 4 vCPUs (AMD EPYC).", "r²SCAN+rVV10 rough relaxations of the search, up to eight in turn, in our DFT code, 14 runs (36 atoms): 46 to 1,276 s each on 4 vCPUs (AMD EPYC, Intel Xeon).", "relaxations with a learned potential, and not DFT (36 atoms): 7 s on one shared H100.", "relaxations with the learned potential PET-MAD, and not DFT (36 atoms): 66 s on 16 vCPUs (AMD EPYC).", "r²SCAN+rVV10 single point in our DFT code, 4 runs (108 atoms): 43 to 68 s each on 16 vCPUs (AMD EPYC, Intel Xeon).", "r²SCAN+rVV10 relaxation in our DFT code, 9 runs (108 atoms): 90 to 522 s each on 16 vCPUs (AMD EPYC, Intel Xeon).", "HSE06 single point in our DFT code (108 atoms): 17 s on one H200.", "HSE06 relaxation in our DFT code, 4 runs (108 atoms): 223 to 967 s each on 16 vCPUs (AMD EPYC, Intel Xeon).", "HSE06 relaxation in our DFT code (108 atoms): 22 s on one H200.", "HSE06 relaxation in our DFT code (108 atoms): 23 s on one H100.", "HSE06 search for a lower electronic state in our DFT code (108 atoms): 2,437 s on 16 vCPUs (Intel Xeon).", "r²SCAN+rVV10 search for a lower electronic state in our DFT code, 2 runs (108 atoms): 183 to 265 s each on 16 vCPUs (AMD EPYC).", "screened hybrid single point in our DFT code (108 atoms): 38 s on one H200.", "screened hybrid single point with a search for a lower electronic state in our DFT code (108 atoms): 3,280 s on 16 vCPUs (Intel Xeon).", "rev-vdW-DF2 single point in our DFT code (108 atoms): 30 s on 16 vCPUs (AMD EPYC).", "rev-vdW-DF2 relaxation with a search for a lower electronic state in our DFT code, 2 runs (108 atoms): 78 to 84 s each on 16 vCPUs (AMD EPYC).", "r²SCAN+rVV10 spin–orbit single point in our DFT code (108 atoms): 22 s on one H100.", "r²SCAN+rVV10 spin–orbit single point with a search for a lower electronic state in our DFT code (108 atoms): 696 s on 32 vCPUs (Intel Xeon).", "HSE06 search for a lower electronic state in our DFT code (108 atoms): 39 s on one H200.", "screened hybrid single point with a search for a lower electronic state in our DFT code (108 atoms): 46 s on one H200.", "r²SCAN+rVV10 spin–orbit single point with a search for a lower electronic state in our DFT code (108 atoms): 23 s on one H200."]}